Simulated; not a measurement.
{"formula": "Li3SbO4", "space_group": "P2/c", "property": "Seebeck coefficient against doping and temperature", "of": {"carriers": "electrons"}, "method": {"name": "Boltzmann equation at a constant relaxation time, on r²SCAN's bands with spin–orbit coupling", "program": "The DFT code and BoltzTraP2 26.3.1", "known_error": "In our only tests with gaps over 1 eV in r²SCAN, on three oxides and TiCoSb, whose gaps reach 2.2 eV, it fell short of all 14 measured coefficients, typically by a third."}, "notes": ["BoltzTraP2 interpolated the bands from 327 k-points that symmetry leaves distinct, and misses further points near the edges by about 1 meV.", "Each mass is that of one parabolic band with as many electrons and the same conductivity or Seebeck coefficient.", "The values without an axis are for grains of all orientations side by side. In so low a symmetry the axes are the conductivity's principal ones, which are found anew at each doping and temperature.", "While one sign of carrier conducts, the coefficient depends on how the relaxation time changes with energy, and not on its length. The second set of values has scattering in proportion to the density of states, which in doped crystals missed measurements by more, nearly always falling short, and sometimes had the wrong sign.", "The highest power factor is sought among the dopings of 10¹⁷ to 10²¹ per cm³ that give the coefficient the carriers' own sign, and leave the Fermi level within 0.5 eV of the gap.", "Doping only moves the Fermi level in the static crystal's bands, which is crude at 10²¹ per cm³. Phonon drag and polarons are left out, and whether the crystal can be so doped or so heated isn't calculated.", "The remaining notes are on the crystal's structure and ground state.", "The gap in r²SCAN is typically 20 to 30% too narrow, by our tests."], "caution": "Some of these results are doubtful; see the notes after them.", "structure": {"cell": {"a": 5.113, "b": 6.079, "c": 5.113, "beta": 108.54}, "sites": [["Li", "2e", 0, 0.0709, 0.25], ["Li", "2e", 0, 0.6469, 0.25], ["Li", "2f", 0.5, 0.8891, 0.25], ["Sb", "2f", 0.5, 0.3555, 0.25], ["O", "4g", 0.255, 0.1386, 0.0227], ["O", "4g", 0.2762, 0.3977, 0.5061]], "relaxed_in": "r²SCAN", "starting_structure": "a measured one from the Crystallography Open Database"}, "values": {"net_doping_per_cm3": [1e+18, 1e+19, 1e+20, 1e+21], "seebeck_coefficient_microvolt_per_K": {"300 K": [-424, -232, -80, null], "600 K": [-516, -320, -142, -39], "900 K": [-571, -374, -187, -58]}, "seebeck_coefficient_with_scattering_by_density_of_states_microvolt_per_K": {"300 K": [-373, -186, -50, null], "600 K": [-463, -268, -98, -7], "900 K": [-515, -318, -135, -13]}, "seebeck_coefficient_by_axis_microvolt_per_K": {"best conducting": {"300 K": [-425, -233, -81, null], "600 K": [-517, -321, -143, -44], "900 K": [-573, -376, -190, -66]}, "second": {"300 K": [-424, -232, -80, null], "600 K": [-516, -320, -141, -36], "900 K": [-570, -372, -186, -53]}, "third": {"300 K": [-424, -232, -80, null], "600 K": [-515, -319, -141, -38], "900 K": [-570, -372, -186, -55]}}, "conductivity_over_relaxation_time_1e18_per_ohm_m_s": {"300 K": [0.047, 0.47, 4.4, null], "600 K": [0.044, 0.44, 4.2, 31], "900 K": [0.042, 0.42, 4.0, 30]}, "conductivity_over_relaxation_time_by_axis_1e18_per_ohm_m_s": {"best conducting": {"300 K": [0.051, 0.51, 4.8, null], "600 K": [0.049, 0.48, 4.6, 36], "900 K": [0.046, 0.46, 4.5, 36]}, "second": {"300 K": [0.05, 0.49, 4.6, null], "600 K": [0.047, 0.47, 4.5, 32], "900 K": [0.044, 0.44, 4.2, 31]}, "third": {"300 K": [0.04, 0.39, 3.7, null], "600 K": [0.038, 0.37, 3.6, 25], "900 K": [0.035, 0.35, 3.4, 24]}}, "fermi_level_above_the_conduction_band_bottom_eV": {"300 K": [-0.06, 0.0, 0.12, null], "600 K": [-0.18, -0.06, 0.1, 0.5], "900 K": [-0.32, -0.14, 0.07, 0.48]}, "conductivity_mass_in_electron_masses": {"300 K": [0.6, 0.61, 0.64, null], "600 K": [0.63, 0.64, 0.67, 0.91], "900 K": [0.67, 0.67, 0.7, 0.93]}, "seebeck_mass_in_electron_masses": {"300 K": [0.58, 0.59, 0.6, null], "600 K": [0.6, 0.6, 0.61, 0.66], "900 K": [0.61, 0.61, 0.62, 0.66]}, "highest_power_factor_over_relaxation_time_1e10_W_per_m_K2_s": {"300 K": 3.1, "600 K": 8.5, "900 K": 15}, "doping_at_that_power_factor_per_cm3": {"300 K": 4e+19, "600 K": 1e+20, "900 K": 2e+20}, "seebeck_coefficient_at_that_power_factor_microvolt_per_K": {"300 K": -131, "600 K": -137, "900 K": -142}, "gap_of_these_bands_eV": 4.1}, "ground_state": {"method": "r²SCAN", "program": "dft", "energy_above_hull_meV_per_atom": 0, "magnetic_order": "none"}, "notes_on_the_results": {"notes": ["The bands have a gap of 4.10 eV, against a gap of 4.10 eV without spin–orbit coupling.", "Within 0.3 eV of their bottom, the conduction bands have minima at Γ (one valley).", "A null Seebeck coefficient at one doping is where the Fermi level would lie over 0.5 eV beyond the gap, which wasn't calculated."]}, "run_times": {"this_property": ["r²SCAN+SOC single point with band energies, 3 runs (16 atoms, 60 k-points): from 7 s (bands at 5 k-points) to 35 s (bands at 275 k-points) on 16 vCPUs (AMD EPYC), summing to 55 s.", "BoltzTraP2, band interpolation and Boltzmann transport (16 atoms, 13 bands, 327 irreducible k-points): 9 s on 4 vCPUs (AMD EPYC).", "BoltzTraP2, band interpolation and search for valleys (16 atoms, 13 bands, 327 irreducible k-points): 5 s on 4 vCPUs (AMD EPYC).", "Together these used 16 vCPU-minutes."]}}